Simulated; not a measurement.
{"formula": "Ti3B4", "space_group": "Immm", "property": "dilute substitutional solute", "of": {"solute": "Ge"}, "method": {"name": "r²SCAN supercell, relaxed in a fixed cell and corrected for its strain", "program": "dft", "known_error": "In pure non-magnetic metals, plain r²SCAN missed 22 measured heats of solution by 0.13 eV on average and up to 0.5, 32 changes of volume by 0.6 Å³ and up to 3.8, with transition metals' the worst, and 18 bindings with a vacancy by 0.07 eV and up to 0.2, and all three heats at saturation were 0.3 to 0.7 eV too high; no compound was checked."}, "notes": ["One atom of Ge took the place of one of B or Ti in a supercell of 105 atoms that repeats every 9.8 Å, and the atoms were relaxed in the fixed cell. Each of four unlike sites was calculated.", "An element's sites are numbered in the order in which the structure lists them."], "values": {"replaces": "B", "site": ["B", "4j", 0.5, 0, 0.3683], "heat_of_solution_from_its_element_eV": 0.56, "chemical_potential_of_the_replaced_atom_for_that_heat_from_its_element_eV": -1.59, "heat_of_solution_at_saturation_eV": 2.18, "change_of_volume_Å3_per_solute_atom": 10.4}, "structure": {"cell": {"a": 3.033, "b": 3.256, "c": 13.721}, "sites": [["Ti", "2a", 0, 0, 0], ["Ti", "4j", 0.5, 0, 0.1852], ["B", "4i", 0, 0, 0.4357], ["B", "4j", 0.5, 0, 0.3683]], "relaxed_in": "r²SCAN", "starting_structure": "a calculated one from the Materials Project"}, "ground_state": {"method": "r²SCAN", "program": "dft", "energy_above_hull_meV_per_atom": 0, "magnetic_order": "none"}, "notes_on_the_results": {"notes": ["Its heat of solution on B2 is 0.56 eV, counted from Ge (space group Fd-3m). That is for the growth of the host that favours the solute most, with a chemical potential, counted from the element at 0 K, of −1.59 eV for B, in equilibrium with solid TiB from the Materials Project. The heat would be 1.65 eV on B1, 3.30 eV on Ti2 and 6.16 eV on Ti1, in the growth that favours each. So those differences needn't be site preferences. The Ge prefers the site of B2 to that of Ti2 by 2.80 eV where the host is grown poorest in B, and the site of B2 to that of Ti2 by 2.68 eV where it is poorest in Ti. At saturation the heat on B2 is 2.18 eV, with chemical potentials, counted from the elements at 0 K, of −1.57 eV for Ge and −1.54 eV for B, in equilibrium with solid TiB₂ from the Materials Project and solid Ti₅Ge₃ from the Materials Project. The higher the heat at saturation, the less dissolves.", "With the Ge on B2, relaxing moves the nearest atoms: 2 B by 0.15 Å outwards. The Ge ends 0.17 Å off the site, and as nearest neighbours has 2 B at 2.02 Å. By the cell's stress and the host's bulk modulus, each atom of Ge would swell the crystal by 10.4 Å³, or 107% of a mean atom's volume. For the fixed cell's strain, 0.05 eV has been taken off its energy there. For a large misfit, larger cells changed the heats by up to 0.2 eV in our three tests, and may change them by more. This state has no moments, and no run started with one on the solute.", "On B1 the Ge would change the volume by +11.0 Å³, and has 3 B at 1.98 Å. On Ti2 it would change the volume by −0.9 Å³, and has 7 B at 2.46 to 2.50 Å and 4 Ti at 2.74 Å. On Ti1 it would change the volume by +1.3 Å³, and has 12 B at 2.46 to 2.49 Å and 4 Ti at 2.90 Å.", "No site between the atoms was calculated. Each cell was relaxed again after the Ge had been pushed 0.3 Å off its place, so that no symmetry could hold it. That gained no more than 0.02 eV. A lower form may still have been missed. Zero-point motion and the entropy of vibrations are left out."]}, "run_times": {"this_property": ["Choice of a supercell: 2 s on 16 vCPUs (Intel Xeon).", "r²SCAN single point, 11 runs: from 14 s (7 atoms, 2,160 k-points) to 2.7 min (105 atoms, 144 k-points) on 16 vCPUs (AMD EPYC), summing to 14 min.", "r²SCAN relaxation in a fixed cell, 12 runs (105 atoms, 3×3×3 k-mesh): from 36 s (4 steps) to 2.3 min (6 steps) on 16 vCPUs (AMD EPYC), summing to 17 min.", "Together these used 8.3 vCPU-hours.", "Its runs, timed or not, include those on the perfect crystal, but not any shared ones behind its elements' energies and its competing phases."]}}